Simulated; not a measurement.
{"formula": "Ag2BeSiS4", "space_group": "I-4", "property": "surface energy and band edges", "of": {"face": "(1 1 0)", "termination": "half a plane of AgBe, with S at 0.26 Å beneath it as cut"}, "method": {"name": "r²SCAN on a slab, with HSE06 for the band edges that are marked so", "program": "dft", "known_error": "In our tests on ten faces, ionisation energies were on average 0.4 eV off in HSE06 and 0.8 in r²SCAN, and up to 1.1 and 1.7 too low (MgO), and seven faces' affinities 0.3 and 0.4 eV off on average, and up to 0.9 and 1.2; the surface energy is untested."}, "notes": ["The cut leaves half of one plane on each side, and a face that ends in a whole plane can have very different values.", "The cut breaks 10.4 Ag–S (2.55 to 2.57 Å) and 5.2 Be–S (2.12 Å) bonds per nm², for the two new faces together.", "The slab is bare and stoichiometric. A learned potential (PET-OMat) chose its cut and starting positions, from which r²SCAN relaxed it, with its middle held. A reconstruction may have been missed.", "The remaining notes are on the crystal's structure and ground state.", "r²SCAN puts Cu's and Ag's filled d levels too high, so such a compound's gap is typically 0.6 to 1.1 eV too narrow, and can close."], "caution": "Some of these results are doubtful; see the notes after them.", "values": {"surface_energy_J_per_m2": 0.68, "ionisation_energy_eV": 5.98, "electron_affinity_eV": 3.29, "ionisation_energy_hse06_eV": 6.47, "electron_affinity_hse06_eV": 3.08, "gap_at_face_eV": 2.7, "tensile_surface_stress_averaged_over_directions_N_per_m": -0.1, "outer_atoms_move_out_from_slab_middle_A": {"Ag": -0.6, "Be": -0.98}}, "structure": {"cell": {"a": 5.63, "c": 9.646}, "sites": [["Ag", "2a", 0, 0, 0], ["Ag", "2c", 0, 0.5, 0.25], ["Be", "2b", 0, 0, 0.5], ["Si", "2d", 0, 0.5, 0.75], ["S", "8g", 0.1858, 0.25, 0.6232]], "relaxed_in": "r²SCAN", "starting_structure": "a calculated one from the Alexandria database", "slab": {"atoms": 80, "thickness_A": 19.9, "surface_cell": {"a": 7.96, "b": 9.65, "gamma": 90.0}}}, "ground_state": {"method": "r²SCAN", "program": "dft", "energy_above_hull_meV_per_atom": 0, "magnetic_order": "none"}, "notes_on_the_results": {"notes": ["Relaxing moves Be atoms by up to 1.1 Å, so the values are of a face that has rearranged, and may no longer end as it was cut.", "Another cut of this face, which the learned potential puts about as low or lower, wasn't calculated to the end or failed a check."]}, "run_times": {"this_property": ["The learned potential PET-OMat, first guess at the structure, which DFT may not use (8 atoms): 10 s on 4 vCPUs (AMD EPYC).", "The learned potential PET-OMat, screening and relaxations of candidate slabs, 4 runs (at most 128 atoms): from 72 s (1 face) to 6.7 min (14 faces) on 16 vCPUs (AMD EPYC), summing to 11 min.", "r²SCAN single point, 20 runs: from 15 s (48 atoms, 6 k-points, cell with vacuum) to 5.9 min (80 atoms, 54 k-points, cell with vacuum) on 16 vCPUs (AMD EPYC), summing to 26 min.", "r²SCAN single point, 8 runs: from 8 s (8 atoms, 112 k-points) to 82 s (48 atoms, 4 k-points, cell with vacuum) on 4 vCPUs, summing to 3.5 min.", "r²SCAN relaxation in a fixed cell, 6 runs (cell with vacuum): from 28 s (32 atoms, 9 k-points, 5 steps) to 95 s (48 atoms, 9 k-points, 15 steps) on 16 vCPUs (AMD EPYC), summing to 6.0 min.", "r²SCAN single point with band energies, 3 runs (cell with vacuum): from 52 s (48 atoms, 12 k-points, bands at 20 k-points) to 2.6 min (80 atoms, 8 k-points, bands at 22 k-points) on 16 vCPUs (AMD EPYC), summing to 5.5 min.", "r²SCAN single point with band energies (8 atoms, 4×4×4 k-mesh, bands at 1 k-point): 11 s on 4 vCPUs (Intel Xeon).", "HSE06 single point with band energies (8 atoms, 4×4×4 k-mesh, bands at 1 k-point): 16 s on 16 vCPUs (Intel Xeon).", "HSE06 single point, 3 runs (cell with vacuum): from 2.8 min (32 atoms, 4 k-points) to 16 min (48 atoms, 6 k-points) on 16 vCPUs (AMD EPYC), summing to 33 min.", "Together these used 22 vCPU-hours.", "These runs were for 6 cuts of its faces together."]}}